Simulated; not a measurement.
{"formula": "IrPTe", "space_group": "Pmn2_1", "property": "refractive index and optical absorption", "method": {"name": "r²SCAN by independent particles, moved to HSE06's gap, without excitons, local fields, phonons or spin–orbit coupling", "program": "dft", "known_error": "In our tests on 54 crystals with direct gaps over 1.2 eV, it missed the refractive index measured below the gap by 3% on average, while Abbe numbers were about a quarter too high, and absorption near the edge was often only half the measured."}, "notes": ["If p, d or f levels of Ir and Te form a band edge, spin–orbit coupling mixes them, which can shrink the spread between polarisations.", "The onsets share the error of HSE06's gap. In our tests on nine compounds of Pd, Pt or Ir without moments, none an oxide, fluoride or chloride, HSE06 missed the measured gap by 0.3 eV on average, either way.", "Coordinates of k are in the reciprocal axes of the conventional cell.", "The remaining notes are on the crystal's structure and ground state.", "With spin–orbit coupling a gap in r²SCAN is usually too narrow, so it needn't be nearer the real one than the gap without."], "caution": "Some of these results are doubtful; see the notes after them.", "values": {"refractive_index_at_long_wavelengths": 3.86, "electronic_permittivity": 14.9, "refractive_index_at_589_nm": 4.91, "refractive_index_at_589_nm_by_polarisation": {"along a": 4.6, "along b": 5.47, "along c": 4.62}, "birefringence_at_long_wavelengths": 0.206, "birefringence_at_589_nm": 0.868, "abbe_number": null, "onset_of_direct_absorption_at_1_per_μm_eV": 1.89, "onset_above_band_gap_eV": 0.94, "onset_of_direct_absorption_at_10_per_μm_eV": 2.19, "direct_absorption_at_589_nm_per_μm": 6.5, "efficiency_of_an_ideal_solar_cell_0.5_μm_thick_by_direct_absorption_percent": 10.1}, "structure": {"cell": {"a": 3.848, "b": 4.951, "c": 6.068}, "sites": [["Ir", "2a", 0, 0.2153, 0], ["P", "2a", 0, 0.0347, 0.3645], ["Te", "2a", 0, 0.4512, 0.6134]], "relaxed_in": "r²SCAN", "starting_structure": "a calculated one from the Alexandria database"}, "ground_state": {"method": "r²SCAN", "program": "dft", "energy_above_hull_meV_per_atom": 46, "magnetic_order": "none"}, "notes_on_the_results": {"notes": ["Every transition is moved up by 0.44 eV, which makes the least direct gap 1.83 eV, as in HSE06. The band gap in HSE06 is 0.95 eV, and without phonons nothing is absorbed between the two.", "The transition across r²SCAN's least direct gap, at a point near k = (0.16, 0.5, 0), is allowed: its Kane energy 2|p|²/m is 2.32 eV, as a mean over polarisations (2.9 along a, 0.00 along b and 4.1 along c).", "Some polarisation reaches 1 per μm at 1.85 eV, and at 1.97 eV all of them do, a spread of 0.12 eV. By axis, it is first reached at 1.87 eV along a, 1.97 eV along b and 1.85 eV along c.", "Up to 9 eV, the mean ε₂, smoothed by 0.1 eV, has a peak of 20 at 3.9 eV.", "Light of 589 nm lies above the direct gap, so the index there is the real part of a complex one, which we haven't tested and which can change fast with the wavelength. The mean index rises by 0.3408 from 656 to 486 nm, for an Abbe number of 11.5, which doesn't count, since the crystal absorbs at or near those wavelengths.", "Sunlight (AM1.5G) offers 51.0 mA/cm² above the band gap of 0.95 eV, of which a film 500 nm thick on a mirror, with no reflection at its front, absorbs 17.3 by direct transitions. With only the radiative loss of a perfect absorber with that gap, a film's efficiency would be 10.1%. With so indirect a gap a real film also absorbs with a phonon's help, as silicon does, and could be far more efficient.", "Spin–orbit coupling, which is left out, narrows the least direct gap by 0.24 eV, and may move the onsets by as much. The absorption at 589 nm could then be much stronger.", "The remaining notes are on the crystal's structure and ground state.", "Another structure of this formula, one built by analogy with a form of IrAsTe, in space group P2_13, lies 39 meV per atom below the crystal.", "In r²SCAN, a gap as narrow as this crystal's is often half the real one, or less."]}, "run_times": {"this_property": ["HSE06 single point with band energies (6 atoms, 180 k-points, bands at 7 k-points): 16 s on 16 vCPUs (AMD EPYC).", "HSE06 single point (6 atoms, 180 k-points): 20 s on 16 vCPUs (Intel Xeon).", "r²SCAN single point with independent-particle optics (6 atoms, 280 k-points, 140-point k-mesh for the optics, 72 bands, k·p interpolation between the k-points): 51 s on 4 vCPUs (Intel Xeon).", "r²SCAN single point with independent-particle optics (6 atoms, 280 k-points, 1 k-point for the optics, 20 empty bands): 30 s on 4 vCPUs (Intel Xeon).", "Together these used 15 vCPU-minutes."]}}